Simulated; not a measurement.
{"step": "Al(acac)(CH3)2* → Al(CH3)2* + acac*", "abbreviations": {"acac": "acetylacetonate, C5H7O2"}, "face": "θ-CuAl₂(001)", "about": "Part of a network of reactions for the thermal atomic layer deposition of CuAl2 on itself. The slab was cut from the crystal at rev-vdW-DF2's lattice (a = 6.044, c = 4.870 Å), and is 7.1 Å thick, with its lowest 55% of atoms held and Al outermost. In rev-vdW-DF2 it had the lowest surface energy of 29 endings of 9 low-index faces that aren't polar, each in its smallest cell, at chemical potentials midway between those of the film's equilibria with its two neighbouring solids. In rev-vdW-DF2's tests of this slab with Cl, CO and an adatom, a finer k-mesh than the energies' moved an energy of adsorption by up to 0.07 eV (5.8%), a wider cell (where the site was the same) by 0.02 eV (1.8%), and more held layers by 0.10 eV (8.0%), where the percentages are of those energies' mean size. The film is taken to be this form of the crystal, though it may grow in another, or be amorphous.", "method": "Plane-wave PAW DFT in our DFT code. rev-vdW-DF2 made the structures and vibrations, from starts that learned potentials proposed, and r²SCAN+rVV10, optB88-vdW and RPBE are single points on those structures. optB88-vdW is close kin to rev-vdW-DF2, so their agreement shows little, and RPBE has no dispersion, so it binds large fragments too weakly. A star marks what is adsorbed. Each fragment is alone in its cell on a clean face, where a film that grows is crowded and rough. Energies are electronic, with no zero-point energy unless they say so. The slab is Al80Cu30, with its lowest 60 atoms held, in a cell of 1.83 nm² by 25 Å, with a dipole correction. Its k-mesh is 2×2 shifted for structures and 3×3 for energies, which are extrapolated from a Gaussian smearing of 0.2 eV. Each energy had a search for lower electronic states. rev-vdW-DF2's also tested for a magnet, and the other methods have spin only where it found one. Wavenumbers are with the slab held still, so by the reduced mass the stretch of a bond to one of its atoms is too low, by up to about half where that atom is much the lighter. Reactants and products are each at their lowest found, and apart, from runs that aren't among those timed here. Free molecules and solids were relaxed in rev-vdW-DF2 too, in cells and meshes of their own, and each method has one cutoff for them and the slab. Atoms count as bonded within 1.22 times the sum of their covalent radii plus 0.1 Å, and hollows of different stacking aren't told apart.", "search": "The learned potential PET-MAD began 32 scans, and refined the lowest, which it also tried at 24 other places. Another learned potential climbed from 32 copies of the lowest tops. DFT tried 1 of the lowest paths, and a lower one may exist. Moves between sites and conformers are taken to be faster than the step. One calculator jumped between all these structures, which is the likely cause of any warning on its trajectory's energy.", "known_errors": ["Against 15 barriers of small molecules on Ru, Rh, Ir and NiAl, derived from measurements (three are those of functionals that match molecular beams, one of them RPBE), the mean absolute error was 0.41 eV (46% of the mean size) in rev-vdW-DF2, 0.50 (55%) in r²SCAN+rVV10, 0.35 (39%) in optB88-vdW and 0.16 (18%) in RPBE. On average rev-vdW-DF2 put the 7 from the gas 0.56 eV (77%) too low, the 5 splittings on the surface 0.29 eV (31%) too low and the 3 recombinations 0.28 eV (22%) too high. In rev-vdW-DF2, 29 differences between them of over 0.2 eV (0.87 on average) were 58% off, and 86% had the right sign. So rev-vdW-DF2 missed our pass mark (0.2 eV and 25%, with differences under 50% off and 85% right in sign). RPBE met it. Trends between faces are barely tested. No measured case had a halogen, a precursor or a large ligand, or was on Mo or a silicide.", "In all 26 whole reactions that were checked against tabulated enthalpies (of metal halides, carbonyls and RuO₄), all four methods put the way from the gaseous precursor to the film too far uphill, by a mean 1.6 to 1.9 eV a molecule (47% to 57% of the mean size). Their spread doesn't show this error, and how it's shared among the steps is unknown.", "A random 162 steps were searched again on PET-MAD alone, about three times as hard and from another seed. In rev-vdW-DF2 its top was over 0.1 eV lower (about 14% of a typical barrier) in 24, and that much higher in 11. Only 10 of the lower ones were converged saddles that lead to the products, and those were at most 0.5 eV lower.", "As a test of the program alone, VASP made r²SCAN+rVV10 single points on the same structures for 1099 steps of smaller fragments without spin. Its barriers differed from our DFT code's by a mean 0.004 eV (0.6% of their mean size), and by at most 0.03."], "outcome": "The top is a saddle that was converged on DFT's forces, with a negative curvature along its mode. DFT relaxations from its two sides gave the structures before and after it. Those could stop at 0.05 eV/Å, so either may be a shelf and no true minimum.", "top_above_the_reactants_eV": {"rev-vdW-DF2": 0.89, "r²SCAN+rVV10": 0.8, "optB88-vdW": 0.96, "RPBE": 0.96, "range": "0.16 eV, 18% of their mean size (0.16 eV without RPBE)"}, "top_above_the_free_molecule_eV": {"rev-vdW-DF2": -1.06, "r²SCAN+rVV10": -1.19, "optB88-vdW": -1.18, "RPBE": 0.72, "range": "1.91 eV, 184% of their mean size (0.13 eV without RPBE)", "signs": "differ, but only by RPBE's"}, "reaction_energy_eV": {"rev-vdW-DF2": 0.6, "r²SCAN+rVV10": 0.44, "optB88-vdW": 0.68, "RPBE": 0.51, "range": "0.24 eV, 43% of their mean size (0.24 eV without RPBE)", "signs": "agree"}, "rates": {"about": "By transition-state theory, at kT/h over the highest in free energy of the top and the two sides, with no tunnelling, diffusion or count of equivalent paths. Where two fragments meet, a constant is per site, and is to be multiplied by both coverages. The adsorbate's atoms vibrate harmonically on a rigid slab, with imaginary modes and those under 50 cm⁻¹ raised to that, which understates the entropy of what is loosely bound.", "°C": [200, 300, 400], "forward": {"rev-vdW-DF2_zero_point_change_to_the_top_eV": -0.04, "rev-vdW-DF2_prefactor_over_the_top_at_300_°C_per_s": "4.6e+12", "log10_rate_constant_per_s": {"rev-vdW-DF2": [3.6, 5.2, 6.3], "r²SCAN+rVV10": [4.5, 6.0, 7.0], "optB88-vdW": [2.8, 4.5, 5.8], "RPBE": [2.8, 4.6, 5.8], "range": [1.7, 1.5, 1.2], "range_without_RPBE": [1.7, 1.5, 1.2]}}, "backward": {"rev-vdW-DF2_zero_point_change_to_the_top_eV": 0.0, "rev-vdW-DF2_prefactor_over_the_top_at_300_°C_per_s": "1.7e+12", "log10_rate_constant_per_s": {"rev-vdW-DF2": [9.1, 9.7, 10.0], "r²SCAN+rVV10": [8.4, 9.0, 9.5], "optB88-vdW": [9.2, 9.7, 10.1], "RPBE": [7.4, 8.3, 8.9], "range": [1.8, 1.4, 1.2], "range_without_RPBE": [0.8, 0.7, 0.6]}}, "from_the_gas": {"about": "Of an ideal gas that is trapped at every collision, and then either leaves or takes this step, on 15 sites a nm².", "collisions_per_site_and_s_at_10_Pa": [6500.0, 5900.0, 5400.0], "log10_chance_per_collision": {"rev-vdW-DF2": [0.0, 0.0, -0.2], "r²SCAN+rVV10": [0.0, 0.0, 0.0], "optB88-vdW": [0.0, 0.0, 0.0], "RPBE": [-15.4, -14.0, -13.0], "range": [15.4, 14.0, 13.0], "range_without_RPBE": [0.0, 0.0, 0.2]}}}, "in_rev-vdW-DF2": {"apart": {"Al(acac)(CH3)2*": "C to 1 Al; O to 1 Al (×2)", "Al(CH3)2*": "Al to 4 Al and 1 Cu; C to 1 Al", "acac*": "C to 1 Al (×2); O to 2 Al; O to 1 Al"}, "along_the_path": {"before": {"eV_against_the_top_on_the_structures_mesh": -0.6, "parting_Al1–O15_Å": 1.87, "bonded": "Al to 4 Al and 1 Cu; C to 1 Al (×2); O to 1 Al; O to 2 Al"}, "top": {"eV_against_the_top_on_the_structures_mesh": 0.0, "parting_Al1–O15_Å": 3.06, "bonded": "Al to 4 Al and 1 Cu; C to 1 Al (×2); O to 1 Al; O to 2 Al"}, "after": {"eV_against_the_top_on_the_structures_mesh": -0.11, "parting_Al1–O15_Å": 3.58, "bonded": "Al to 3 Al and 1 Cu; C to 1 Al (×2); O to 2 Al (×2)"}}, "at_the_top": {"bonds_to_the_slab_Å": {"Al1–Cu(s)": [2.54], "Al1–Al(s)": [2.62, 2.69, 3.06, 3.16], "C6–Al(s)": [2.34], "O15–Al(s)": [1.82], "C18–Al(s)": [2.08], "O23–Al(s)": [1.86, 1.9]}, "own_bonds_Å": {"Al1–C2": 1.98, "Al1–C6": 2.1, "C10–C14": 1.5, "C14–O15": 1.36, "C14–C16": 1.35, "C16–C18": 1.48, "C18–C19": 1.52, "C18–O23": 1.53}, "bader_charge_e": -2.26, "bader_charges_e": {"Al1": 1.75, "C2": -0.69, "C6": -0.87, "C10": 0.03, "C14": 0.51, "O15": -1.38, "C16": -0.07, "C18": -0.2, "C19": 0.02, "O23": -1.42}, "work_function_eV": {"clean": 4.06, "with_it": 3.85}, "d_band_centre_of_the_bonded_atoms_when_clean_eV": -3.81, "largest_move_of_a_slab_atom_Å": 0.45, "wavenumbers_cm-1": "40i 66 88 103 110 132 144 145 151 167 177 185 218 221 226 253 263 269 286 333 404 448 480 519 524 545 586 609 621 635 645 675 691 767 883 936 991 1010 1015 1056 1148 1158 1182 1202 1302 1344 1357 1367 1380 1389 1397 1413 1418 1420 1428 1614 2883 2898 2899 2924 2936 2956 2969 2993 2994 3000 3015 3034 3068", "structure_Å": "Al1 0.00 0.00 1.69; C2 1.02 -0.62 3.27; H3 1.94 -1.15 2.99; H4 0.40 -1.29 3.88; H5 1.30 0.26 3.88; C6 -1.86 0.58 2.48; H7 -2.01 -0.36 3.04; H8 -2.89 0.86 2.18; H9 -1.52 1.38 3.16; C10 -0.27 -4.40 3.72; H11 0.40 -3.68 4.21; H12 -0.81 -4.97 4.49; H13 0.38 -5.11 3.16; C14 -1.21 -3.72 2.77; O15 -0.57 -3.00 1.81; C16 -2.55 -3.82 2.83; H17 -2.97 -4.43 3.63; C18 -3.57 -3.23 1.92; C19 -4.79 -2.81 2.72; H20 -5.59 -2.40 2.07; H21 -4.53 -2.06 3.48; H22 -5.22 -3.69 3.23; O23 -3.04 -1.98 1.22; Cu(s) -0.20 -0.45 -0.81; Al(s) -1.96 1.09 0.20; Al(s) 1.33 1.59 0.09; Al(s) -1.41 -2.35 0.33; Al(s) 1.71 -1.99 -0.08; Al(s) -3.83 -4.46 0.27; Al(s) -4.18 -1.31 -0.09"}}, "notes": ["Whatever has over nine atoms other than H is in a wider cell than the rest. Each energy is taken against its own cell's clean slab.", "No barrier was sought between the gas and its adsorbed state."], "notes_on_the_results": {"doubts": ["acac* moves an atom of the slab by 0.8 Å, so it doesn't simply lie on the face as that was cut."]}, "run_times": ["a search for a fragment's poses with the learned potential PET-MAD (133 atoms): 960 s on 16 vCPUs (AMD EPYC).", "a search for a step's saddles with the learned potential PET-MAD (133 atoms): 2,376 s on 16 vCPUs (AMD EPYC).", "rev-vdW-DF2 search for a saddle and its ends in our DFT code, with the learned potential PET-MAD choosing the steps (133 atoms): 511 s on 16 vCPUs (AMD EPYC).", "rev-vdW-DF2 relaxation of a slab in our DFT code (110 atoms): 31 s on 16 vCPUs (AMD EPYC).", "rev-vdW-DF2 single point on a slab in our DFT code, with a search for lower electronic states, 3 runs (110 to 133 atoms): 31 to 350 s each on 16 vCPUs (AMD EPYC, Intel Xeon).", "r²SCAN+rVV10 single point on a slab in our DFT code, with a search for lower electronic states, 2 runs (110 to 133 atoms): 165 to 249 s each on 16 vCPUs (AMD EPYC).", "optB88-vdW single point on a slab in our DFT code, with a search for lower electronic states, 2 runs (110 to 133 atoms): 66 to 106 s each on 16 vCPUs (AMD EPYC).", "RPBE single point on a slab in our DFT code, with a search for lower electronic states, 2 runs (110 to 133 atoms): 41 to 78 s each on 16 vCPUs (AMD EPYC).", "searches for saddles and their ends with a learned potential, and not DFT (133 atoms): 29 s on one shared H100.", "rev-vdW-DF2 force constants of an adsorbate by finite differences in our DFT code, 4 runs (133 atoms): 835 to 1,096 s each on 16 vCPUs (AMD EPYC)."]}